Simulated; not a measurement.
{"formula": "CaNi2", "space_group": "Fd-3m", "property": "electric field gradients and quadrupole couplings", "method": {"name": "r²SCAN", "program": "our DFT code", "known_error": "In our tests on 74 crystals, none a known magnet or with a U, 83 quadrupole couplings lay typically 10% from the measured ones, but small ones can be far off, and in four salts with nearly degenerate d orbitals Fe's Mössbauer splittings were mostly 1.6 to 3 times too large."}, "notes": ["The gradients are for atoms at rest. Vzz is the tensor's principal value of largest size. A coupling is the size of eQVzz/h, for the isotope's tabulated quadrupole moment Q (Stone, IAEA, INDC(NDS)-0833, 2021).", "The gradient at Ni is less sure than the known error says. In our repeats of gradients over 0.3 × 10²¹ V/m² that passed our other checks, our DFT code's and VASP's sizes differed by over a quarter at 17 of 48 sites of Ni and 12 of 44 of Ir, against 4% of all others.", "The gradients are those of the magnetic state, whose order, uneven filling of the orbitals or slight distortion can give a site a gradient or an asymmetry that the structure's symmetry forbids. Where it makes a site's atoms differ, the largest is given. An NQR line leaves out the hyperfine field of that order, which would split it."], "caution": "The crystal's structure or ground state is in some doubt; see the notes after the results.", "values": {"sites": {"Ca": {"Vzz_1e21_V_per_m2": 0.0}, "Ni": {"Vzz_1e21_V_per_m2": -2.06, "asymmetry": 0.0, "Vzz_axis": "along ⟨111⟩", "isotope": "61Ni", "quadrupole_coupling_size_MHz": 8.08, "highest_NQR_line_MHz": 4.04}}}, "structure": {"origin_choice": 2, "cell": {"a": 7.12}, "sites": [["Ca", "8a", 0.125, 0.125, 0.125], ["Ni", "16d", 0.5, 0.5, 0.5]], "relaxed_in": "r²SCAN", "starting_structure": "a calculated one from the Materials Project"}, "ground_state": {"method": "r²SCAN", "program": "our DFT code", "energy_above_hull_meV_per_atom": 0, "magnetic_order": "ferromagnetic", "kind_of_order_is_decided_in_this_method": false}, "notes_on_the_results": {"notes": ["By Löwdin's projections, Ni's d orbitals hold 8.91 electrons, and dxy + dx²−y² − (dxz + dyz)/2 − dz² is +0.16, with z along the axis of Vzz. These counts move charge from anions to cations, so they compare only between sites with like neighbours, and to about 0.03 electron. A positive imbalance makes Vzz more positive, but uneven p orbitals, which aren't counted, often outweigh it.", "The remaining notes are on the crystal's structure and ground state.", "The magnetic order is undecided, since the lowest states are too close to rank with confidence. DFT often gives a metal weak moments that the real one lacks, so this one's may not be real."]}, "run_times": {"this_property": ["Our DFT code, r²SCAN single point with electric field gradients, 2 runs (6 atoms, spin-polarised): 19 s (13×13×13 k-mesh) and 39 s (16×16×16 k-mesh) on 4 vCPUs (AMD EPYC).", "Our DFT code, r²SCAN single point (6 atoms, 1,024 k-points, spin-polarised): 15 s on 4 vCPUs (AMD EPYC).", "Together these used 4.9 vCPU-minutes."]}}